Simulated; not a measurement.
{"formula": "Cu2InAlTe4", "space_group": "I-4", "property": "electronic permittivity and Born charges", "method": {"name": "HSE06 perturbation theory, with the ions held, on the structure from r²SCAN+rVV10", "program": "dft", "known_error": "In our tests of HSE06 on 19 crystals without moments, the electronic permittivity was typically 2% from the measured one, and at worst 35% too low."}, "notes": ["The structure's stability wasn't tested in HSE06.", "The values leave out spin–orbit coupling.", "The remaining notes are on the crystal's structure and ground state.", "r²SCAN+rVV10 puts Cu's and Ag's filled d levels too high, so such a compound's gap is typically 0.6 to 1.1 eV too narrow, and can close.", "With spin–orbit coupling a gap in r²SCAN+rVV10 is usually too narrow, so it needn't be nearer the real one than the gap without."], "caution": "Some of these results are doubtful; see the notes after them.", "structure": {"cell": {"a": 6.106, "c": 12.182}, "sites": [["Cu", "2a", 0, 0, 0], ["Cu", "2c", 0, 0.5, 0.25], ["In", "2b", 0, 0, 0.5], ["Al", "2d", 0, 0.5, 0.75], ["Te", "8g", 0.2286, 0.2372, 0.1304]], "relaxed_in": "r²SCAN+rVV10", "starting_structure": "a calculated one, made by putting other elements into a structure from the Materials Project or the Crystallography Open Database and relaxing it with the learned potential PET-OMat"}, "values": {"electronic_permittivity": null, "refractive_index": null, "principal_refractive_indices": null, "birefringence": null, "reflectance_below_the_gap": null, "electronic_polarisability_Å3_per_formula_unit": null, "electronic_permittivity_tensor": null, "born_charges_e": null}, "ground_state": {"method": "r²SCAN+rVV10", "program": "dft", "energy_above_hull_meV_per_atom": 3, "magnetic_order": "none"}, "notes_on_the_results": {"notes": ["The numbers that follow are only as calculated, and are too unsure to count as results. The response to a field didn't converge with the k-points of our usual mesh, and no finer one was run.", "Electronic permittivity ε∞, with the ions held: 7.98 in the plane of a and b and 7.85 along c, with a mean of 7.94. Well below the gap and above the vibrations, the mean gives a refractive index of 2.817, and the birefringence is 0.023, with the lower index for a field along c.", "Born charges in e, as means over directions: Cu1 +0.82, Cu2 +0.83, In +2.74, Al +2.39, Te −1.69 (principal values −2.27, −1.51 and −1.30).", "Where the gap without exact exchange is narrow or closed, as it is here, HSE06's electronic permittivity can be far off."]}, "run_times": {"this_property": ["HSE06 single point (8 atoms, 32 k-points): 44 s on 16 vCPUs (AMD EPYC).", "HSE06 DFPT permittivity and Born charges with their ground state (8 atoms, 32 k-points): 9.8 min on 16 vCPUs (AMD EPYC).", "Together these used 2.8 vCPU-hours."]}}